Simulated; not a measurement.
{"formula": "FeTiO3", "space_group": "P1", "property": "each d shell's own U and V, and the gap and moments with them", "method": {"name": "linear response for U and V, starting from the crystal as relaxed in r²SCAN+U (U = 2.5 eV on Fe and 1.4 eV on Ti)", "program": "dft", "settings": {"element": "Fe"}, "run_in": "PBEsol+U+V", "as_run": ["The DFT code calculated U and V by linear response in PBEsol, in the ground state's magnetic order and with no atom moved, and repeated that until they were self-consistent."], "by_quantity": ["band gap, spin moment of Fe: PBEsol with its own U and V"], "in_general": "U, the repulsion within a d shell, and V, that with the ligands' p shells, come from their occupations' response to shifted levels, self-consistently in PBEsol, on the ground state's structure and magnetic order. A U belongs to its functional and orbitals, here the 2+ ions'. Gaps missed measured ones by 0.7 eV on average. A 3d oxide's valence top can be falsely O p, as in LiCoO₂. The DFT code calculates the states, their responses and each U and V. Our own scripts take means, gaps and orbitals' shares from its outputs, and the middle of any V that it gives only as a range.", "caveats": ["U and V are calculated, but the orbitals on which they act were chosen here partly for giving gaps nearer to some measured ones, perhaps including this crystal's."]}, "notes": ["The DFT code calculated U and V by linear response in PBEsol, in the ground state's magnetic order and with no atom moved, and repeated that until they were self-consistent."], "values": {"mean_U_by_linear_response_in_eV": 7.33, "mean_V_to_the_ligands_by_linear_response_in_eV": 0.91, "band_gap_by_PBEsol+U+V_in_eV": 4.07, "largest_moment_of_an_atom_by_PBEsol+U+V_in_μB": 3.41, "d_share_of_the_valence-band_top_by_PBEsol+U+V_in_%": 29}, "structure": {"cell": {"a": 5.078, "b": 5.108, "c": 5.515, "alpha": 116.76, "beta": 90.01, "gamma": 119.75}, "sites": [["Fe", "1a", 0, 0, 0], ["Fe", "1a", 0.2949, 0.5789, 0.8706], ["Ti", "1a", 0.501, 0.9979, 0.497], ["Ti", "1a", 0.7912, 0.5811, 0.374], ["O", "1a", 0.0818, 0.7764, 0.1919], ["O", "1a", 0.2027, 0.8017, 0.6663], ["O", "1a", 0.426, 0.5145, 0.2059], ["O", "1a", 0.585, 0.4562, 0.6677], ["O", "1a", 0.6946, 0.1242, 0.2058], ["O", "1a", 0.8633, 0.0686, 0.6753]], "relaxed_in": "r²SCAN+U (U = 2.5 eV on Fe and 1.4 eV on Ti)", "starting_structure": "a measured one from the Crystallography Open Database"}, "notes_on_the_results": {"notes": ["U: Fe1 7.33, Fe2 7.33, Ti1 5.81 and Ti2 5.81 eV. V: Fe–O 1.16 eV at 2.03 Å and 0.71 eV at 2.26 Å, with 0.76 to 1.12 eV at lengths between; Ti–O 1.23 eV at 1.86 Å and 0.92 eV at 2.13 Å, with 0.93 to 1.23 eV at lengths between.", "Raising the d levels of one Fe atom drives electrons out of its shell at 0.0510 per eV with the potential held, and at 0.0378 once the other electrons have responded. U is roughly the difference of those two rates' reciprocals.", "Occupations of the natural d orbitals, out of 1: Fe1, 6.17 electrons, majority 0.99 × 5 and minority 0.98, 0.10, 0.07, 0.03 × 2; Fe2, 6.17 electrons, majority 0.99 × 5 and minority 0.98, 0.10, 0.07, 0.03 × 2; Ti2, 1.98 electrons, 0.28 × 2, 0.14 × 3 of each spin. The other atoms' are left out.", "Band gap: U and V give 4.07 eV, the same U alone gives 3.63 eV, and plain PBEsol gives 0.06 eV.", "Moments within atomic spheres, with U and V, with the same U alone and with neither, in turn: Fe1 3.41, 3.43 and 3.30; Fe2 3.40, 3.42 and 3.29 μB.", "Within 0.3 eV of the k-mesh's band edges, the valence band is 69% O p, 25% Fe d and 4% Ti d, and the conduction band 81% Ti d, 8% O p and 5% Fe d. Here d is counted on the 2+ ions' orbitals. So large a U sinks the filled d levels too far: the top came out mostly O p even in oxides whose real top is a 3d shell's, such as LiCoO₂, so this can't show whether the real top is d or p."]}, "run_times": {"this_calculation": ["PBEsol+U+V self-consistent Hubbard parameters by DFPT with ground states and bands (20 atoms, 16 k-points, 4-point q-mesh, spin-polarised): 20 min on 32 vCPUs (AMD EPYC)."]}}